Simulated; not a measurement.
{"formula": "Y12Fe3In2", "space_group": "I4/mmm", "property": "orbital make-up of the electronic states", "method": {"name": "r²SCAN, with Löwdin's projections of the states", "program": "our DFT code", "known_error": "In our tests on 61 crystals, our DFT code and VASP agreed within 0.05 eV on a centre and 1 point on a share nine times in ten, but another choice of orbitals often changes a share by 10 to 60% of itself, and typically moves a centre by 0.1 eV, or by 0.3 for an early metal's d and 0.7 for a metal's p."}, "notes": ["Our DFT code projects the states on free atoms' orbitals, made orthogonal by Löwdin's method, and our own script averages over energy, so counts and shares are approximate.", "A shell's centre is the mean energy of the middle 80% of its filled states, over all its element's atoms, and its marks are the means around their 10% and 90% points. Its count includes its share of the bonds, so a formally empty shell has one too.", "Energies are from the Fermi level, and states are counted down to −12 eV, or −17 for Y 4d, In 5s and In 5p. A shell may have gaps between its marks, so its centre is a mean and needn't be a level. Weight in a distant band can pull a mark far out, and the centre too.", "Densities of states are of both spins, and are converged to about 5%, except beside narrow peaks and in dips. Those at the Fermi level are averaged over about 0.1 eV, so beside a steep edge they take in its tail.", "The rest of the states lies in shells that aren't named, such as most elements' outer s, or in no orbital, as between the atoms. Most metals' empty p shells aren't projected on, so their neighbours' counts and shares take in part of that weight.", "The d shell of Y is wide enough to take in part of the neighbours' states, so its weight in the filled states and at the Fermi level can be too high.", "These states are calculated without spin–orbit coupling, which would split In 5p.", "The remaining notes are on the crystal's structure and ground state.", "r²SCAN puts the magnetic metals Cr, Fe and Co too low in energy beside many of their compounds, so one that has been made can seem unstable, most of all where that element is among its competing phases.", "r²SCAN can give a metal moments that are too large, or that the real one lacks, and can choose the wrong order."], "caution": "The crystal's structure or ground state is in some doubt; see the notes after the results.", "values": {"filled_shells": {"Y 4d": {"electrons_per_atom": 2.0, "centre_eV": -1.35, "lower_mark_eV": -3.1, "upper_mark_eV": -0.4}, "Fe 3d": {"electrons_per_atom": 6.7, "centre_eV": -2.33, "lower_mark_eV": -3.5, "upper_mark_eV": -0.7}, "In 5s": {"electrons_per_atom": 1.2, "centre_eV": -5.61, "lower_mark_eV": -6.2, "upper_mark_eV": -3.5}, "In 5p": {"electrons_per_atom": 2.7, "centre_eV": -1.53, "lower_mark_eV": -3.1, "upper_mark_eV": -0.4}}, "states_at_the_fermi_level_per_eV_per_atom": 0.44, "mean_states_per_eV_per_atom_in_ranges_from_the_fermi_level": {"−1.5 to 0 eV": 1.06, "−0.3 to 0 eV": 0.43, "0 to 0.3 eV": 0.68, "0 to 1.5 eV": 1.26}, "shares_at_the_fermi_level_percent": {"Y 4d": 63, "Fe 3d": 11, "In 5p": 9, "the rest": 17}, "states_at_the_fermi_level_per_eV_per_atom_of_its_element": {"Y 4d": 0.39, "Fe 3d": 0.27, "In 5s": 0.012, "In 5p": 0.34}}, "structure": {"cell": {"a": 9.766, "c": 9.84}, "sites": [["Y", "8h", 0.308, 0.308, 0], ["Y", "16n", 0, 0.243, 0.1938], ["Fe", "2a", 0, 0, 0], ["Fe", "4e", 0, 0, 0.3818], ["In", "4c", 0, 0.5, 0]], "relaxed_in": "r²SCAN", "starting_structure": "a guess, made by putting other elements into another crystal's structure, and relaxing or resizing it with learned potentials"}, "ground_state": {"method": "r²SCAN", "program": "our DFT code", "energy_above_hull_meV_per_atom": 37, "magnetic_order": "antiferromagnetic"}, "notes_on_the_results": {"notes": ["Within 1.5 eV of the Fermi level the density of states, per eV and atom and averaged over about 0.1 eV, is highest (1.79) at +1.40 eV. Within 1.5 eV of the Fermi level it is lowest (0.40) at −0.10 eV.", "The remaining notes are on the crystal's structure and ground state.", "In its magnetic order, a distortion strains the crystal by up to 0.4% and shifts atoms by up to 0.01 Å, which is averaged out in the structure that is given."]}, "run_times": {"this_property": ["Our DFT code, r²SCAN single point with density of states (34 atoms, 75 k-points, 320-point k-mesh for the density of states, spin-polarised): 4.9 min on 16 vCPUs (AMD EPYC)."]}}